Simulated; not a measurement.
{"material": "amorphous SiO₂/largely crystalline HfO₂ with an oxide layer of 50% Lu and 50% Nd", "family": "dipole layers between amorphous silica and largely crystalline hafnia", "design": {"dopant": "Lu", "codopant": "Nd", "share": 50}, "added_cations_1e14_per_cm2": {"Lu": 3.63, "Nd": 3.63}, "method": "Learned potentials made this structure. NEP89 quenched the two films, and PET-MAD relaxed them, and then, with every mass set to 25 u, melted the middle of the stack at 5000 K, held it at 3200 K for 4.5 ps, cooled it to 1400 K in 9 ps and then to 100 K, and relaxed it. r²SCAN in our DFT code at 500 eV (PAW, Γ point, dipole correction) then relaxed it for up to 12 steps, towards 0.12 eV/Å. Atoms tagged 0 stayed where the potentials put them, and those tagged 2 moved as one body. The undoped stacks' and crystalline oxides' values were calculated beforehand in our DFT code, with the same PAW files. A threshold shift is the vacuum step of a blank, which is the same stack with a layer of HfO₂, less this stack's. The learned potential is poor for open 4f shells, so it melted La in place of Nd, and only the DFT relaxation tells the two apart. There Nd is trivalent, with its 4f electrons held in the core, so their levels are left out of the gap.", "check_against_measurements": "This method missed its check: for six elements, differences between mean shifts were 0.32 V off, where 0.25 was allowed and predicting no change gives 0.44. That supports a large change's direction, and not its size. The other quantities are unchecked. No measured shift was compared for Lu. No measured shift was compared for Nd.", "limits": "There is no silicon channel, gate metal or fixed charge, and the layer was put at the interface by hand. The potentials have no explicit long-range electrostatics. PET-MAD's energies favour large dipoles more than r²SCAN's do, so it probably exaggerates differences between layers. The slab's free faces can set its gap. The melt's height is fixed by an assumed volume for each oxide, which the added thickness mostly repeats.", "note": "This is one small glass. Its step scatters from glass to glass by 0.6 to 1.2 V, depending on the layer, so only the mean of many is a prediction. A state's shares are as our DFT code divides it among the atoms, and another division would give other shares.", "caution": "Some of these results are doubtful; see the notes after them.", "zero_of_the_shifts": "The blank only adds HfO₂ to HfO₂, which should shift nothing, yet its vacuum step lies 0.26 ± 0.05 V from that of the stack with no layer, for an unknown cause. So the zero of these shifts is unsure by about that much, and those from the blank were mostly more negative than the measured ones.", "threshold_shift_of_all_cells_V": {"mean": -0.295, "standard_error": 0.064, "cells": 128, "mean_from_the_stack_with_no_layer": -0.03}, "r2SCAN": {"vacuum_step_hafnia_less_silica_eV": -2.469, "slab_gap_eV": 3.953, "highest_filled_state_shares": {"Si": 0.02, "O": 0.9, "Hf": 0.01, "Nd": 0.0, "Lu": 0.07}, "lowest_empty_state_shares": {"Si": 0.0, "O": 0.45, "Hf": 0.51, "Nd": 0.04, "Lu": 0.0}, "threshold_shift_V": 0.775, "largest_force_left_eV_per_angstrom": 0.12, "dopants": {"Lu": {"effective_coordination_number": 4.76, "oxygen_bond_angstrom": 2.151, "share_of_its_oxygens_on_Si": 0.42, "share_of_its_oxygens_on_Hf": 0.58}, "Nd": {"effective_coordination_number": 5.31, "oxygen_bond_angstrom": 2.419, "share_of_its_oxygens_on_Si": 0.58, "share_of_its_oxygens_on_Hf": 0.58}}, "Si_O_Si_bridges": 40, "oxygens_on_one_Si": 16, "O_O_bonds": 0}, "structure_from_the_learned_potentials": {"cell_angstrom": [10.5, 10.5, 29.0], "elements": "Si O O O O O Si O O O O O Si Si O Si O O O Si O O O Si O Si Si Si O O Si Si O Si Si Si O O O Si Si O Si O O Si O O O O O Si O Si O O O O Si O Si O Si O O O O O O O O O O O O O O O Hf Hf O O O O O Hf Hf Hf Hf O O O O O O O Hf O Hf Hf O Hf O Hf Hf O O O O O Hf O O O O O O Hf O O O Hf O O Hf Hf O Hf O O Hf O Hf Hf O Hf O O O O O O Hf Hf Nd O Lu Nd O Lu O O O O Lu O Nd O Nd O O O O Lu", "tags": "11011111001111111000010010000111011000100000100000101010101000101110011111122212122121211121221121222221222111211212211212111112221221221112221111111111111111111111", "positions_angstrom": [[9.777, 1.388, 11.624], [9.539, 7.851, 12.06], [5.498, 1.942, 7.626], [6.41, 7.502, 11.584], [5.136, 0.12, 11.547], [10.368, 9.319, 14.187], [2.425, 6.745, 9.259], [0.547, 1.466, 12.636], [8.62, 5.064, 6.526], [3.021, 6.167, 7.832], [2.004, 2.952, 14.193], [3.398, 4.187, 16.011], [3.478, 6.6, 13.102], [4.467, 1.568, 11.318], [1.905, 6.132, 12.682], [7.134, 9.075, 15.172], [3.576, 7.491, 10.069], [2.45, 4.68, 5.623], [6.457, 4.384, 7.855], [3.416, 8.642, 6.087], [3.221, 0.674, 7.266], [8.237, 5.95, 9.047], [1.993, 8.897, 6.883], [6.089, 3.212, 6.803], [9.157, 4.279, 14.06], [8.752, 9.887, 7.148], [2.376, 6.126, 6.317], [6.188, 8.374, 7.638], [5.011, 3.895, 5.8], [3.957, 1.687, 9.767], [9.271, 9.132, 12.965], [3.035, 2.693, 15.446], [9.232, 0.253, 5.848], [5.76, 4.277, 12.641], [8.833, 4.137, 12.53], [0.744, 7.982, 7.409], [3.233, 3.182, 7.618], [9.786, 8.64, 7.32], [7.323, 4.784, 12.096], [7.53, 5.58, 7.642], [8.826, 3.444, 6.427], [0.48, 1.343, 7.466], [0.002, 1.269, 5.906], [3.533, 9.895, 5.056], [1.688, 5.572, 10.127], [3.462, 3.5, 6.019], [7.404, 2.807, 5.956], [4.726, 8.61, 7.02], [8.807, 0.345, 8.467], [3.287, 2.171, 5.112], [6.785, 3.53, 19.547], [3.953, 1.818, 8.167], [1.116, 7.679, 8.949], [2.821, 0.724, 5.659], [9.951, 5.09, 11.69], [9.991, 2.781, 5.499], [6.256, 10.464, 15.149], [9.069, 2.975, 7.969], [1.137, 5.175, 11.566], [6.768, 6.92, 7.22], [9.789, 1.638, 8.526], [0.836, 6.633, 6.479], [1.854, 2.407, 12.702], [7.237, 9.408, 6.974], [3.363, 6.75, 14.722], [10.242, 1.686, 10.09], [1.622, 3.657, 11.738], [3.229, 7.18, 5.406], [1.272, 0.677, 5.145], [5.307, 2.939, 11.788], [4.587, 5.447, 12.623], [6.085, 8.703, 9.198], [1.042, 0.15, 18.142], [8.982, 5.322, 20.309], [8.99, 1.931, 20.244], [10.086, 5.358, 23.894], [2.029, 5.364, 23.934], [7.597, 3.616, 22.126], [2.385, 1.775, 18.499], [0.881, 0.109, 23.514], [8.767, 2.61, 12.008], [10.124, 3.608, 21.937], [2.03, 8.858, 23.934], [5.932, 7.983, 15.412], [4.831, 5.37, 23.875], [10.304, 0.166, 19.845], [3.462, 8.863, 22.399], [10.336, 3.594, 19.821], [2.014, 5.013, 17.771], [2.286, 9.078, 16.122], [4.832, 1.869, 23.877], [0.928, 8.851, 19.941], [10.123, 7.11, 21.938], [4.872, 7.115, 21.917], [1.084, 1.842, 20.098], [5.85, 8.532, 19.27], [8.714, 5.366, 22.422], [8.932, 8.991, 20.253], [8.714, 1.866, 22.421], [0.882, 7.111, 23.516], [7.599, 7.118, 22.126], [6.122, 0.118, 23.509], [4.831, 8.867, 23.873], [2.152, 8.86, 18.25], [0.883, 3.61, 23.516], [2.343, 0.11, 22.116], [4.871, 3.613, 21.921], [7.617, 5.211, 16.611], [8.51, 7.09, 18.525], [0.546, 7.729, 17.7], [6.124, 3.617, 23.508], [0.901, 5.478, 19.434], [5.654, 5.706, 18.586], [7.271, 5.368, 23.938], [3.967, 1.813, 20.169], [2.346, 3.613, 22.119], [10.086, 8.866, 23.893], [5.054, 8.61, 10.888], [8.985, 3.733, 18.265], [2.033, 1.859, 23.933], [3.122, 1.536, 12.245], [6.124, 7.118, 23.506], [6.129, 2.593, 17.223], [3.191, 6.942, 18.122], [4.531, 7.066, 19.686], [7.645, 5.28, 18.64], [3.407, 3.59, 18.411], [3.463, 1.862, 22.402], [7.274, 1.869, 23.944], [7.595, 0.119, 22.127], [4.845, 3.68, 19.791], [7.271, 8.869, 23.939], [3.462, 5.365, 22.401], [4.883, 10.375, 19.769], [2.343, 7.113, 22.114], [8.713, 8.868, 22.42], [9.05, 0.358, 18.214], [0.934, 3.298, 18.069], [3.612, 0.027, 18.244], [4.87, 0.116, 21.92], [10.091, 1.86, 23.89], [10.122, 0.106, 21.934], [10.192, 7.205, 19.664], [7.706, 2.035, 18.314], [4.082, 9.62, 14.722], [8.265, 9.163, 16.322], [7.723, 9.107, 18.444], [10.246, 0.337, 16.139], [2.143, 1.756, 16.435], [8.169, 6.683, 10.947], [0.725, 5.318, 16.278], [3.514, 8.797, 20.219], [8.578, 2.052, 16.166], [6.585, 0.508, 19.046], [9.399, 4.123, 16.112], [4.251, 1.723, 14.96], [5.339, 5.665, 15.959], [3.775, 5.309, 20.369], [0.986, 7.376, 15.239], [3.836, 8.137, 12.682], [7.826, 8.974, 13.719], [6.021, 3.966, 14.206], [9.13, 10.466, 11.984], [6.376, 2.095, 15.288]]}, "structure_after_r2SCAN": {"cell_angstrom": [10.5, 10.5, 29.0], "elements": "Si O O O O O Si O O O O O Si Si O Si O O O Si O O O Si O Si Si Si O O Si Si O Si Si Si O O O Si Si O Si O O Si O O O O O Si O Si O O O O Si O Si O Si O O O O O O O O O O O O O O O Hf Hf O O O O O Hf Hf Hf Hf O O O O O O O Hf O Hf Hf O Hf O Hf Hf O O O O O Hf O O O O O O Hf O O O Hf O O Hf Hf O Hf O O Hf O Hf Hf O Hf O O O O O O Hf Hf Nd O Lu Nd O Lu O O O O Lu O Nd O Nd O O O O Lu", "tags": "11011111001111111000010010000111011000100000100000101010101000101110011111122212122121211121221121222221222111211212211212111112221221221112221111111111111111111111", "positions_angstrom": [[9.815, 1.166, 11.605], [9.784, 7.597, 11.81], [5.498, 1.942, 7.626], [6.429, 7.266, 11.553], [5.176, -0.122, 11.514], [10.564, 8.901, 14.054], [2.39, 6.678, 9.254], [0.575, 1.329, 12.619], [8.62, 5.064, 6.526], [3.021, 6.167, 7.832], [2.21, 2.729, 14.063], [3.639, 3.728, 15.913], [3.57, 6.267, 13.045], [4.506, 1.318, 11.266], [1.973, 5.864, 12.618], [7.279, 8.631, 14.949], [3.544, 7.355, 10.115], [2.45, 4.68, 5.623], [6.457, 4.384, 7.855], [3.416, 8.642, 6.087], [3.221, 0.674, 7.266], [8.282, 5.89, 9.024], [1.993, 8.897, 6.883], [6.089, 3.212, 6.803], [9.234, 4.09, 13.955], [8.752, 9.887, 7.148], [2.376, 6.126, 6.317], [6.188, 8.374, 7.638], [5.011, 3.895, 5.8], [3.996, 1.559, 9.741], [9.482, 8.785, 12.817], [3.245, 2.279, 15.251], [9.232, 0.253, 5.848], [5.836, 3.992, 12.556], [8.876, 3.872, 12.443], [0.744, 7.982, 7.409], [3.233, 3.182, 7.618], [9.786, 8.64, 7.32], [7.374, 4.514, 11.999], [7.53, 5.58, 7.642], [8.826, 3.444, 6.427], [0.48, 1.343, 7.466], [0.002, 1.269, 5.906], [3.533, 9.895, 5.056], [1.657, 5.446, 10.04], [3.462, 3.5, 6.019], [7.404, 2.807, 5.956], [4.726, 8.61, 7.02], [8.807, 0.345, 8.467], [3.287, 2.171, 5.112], [6.925, 2.977, 19.321], [3.953, 1.818, 8.167], [1.12, 7.655, 8.948], [2.821, 0.724, 5.659], [10.01, 4.773, 11.588], [9.991, 2.781, 5.499], [6.454, 10.044, 14.853], [9.069, 2.975, 7.969], [1.189, 4.937, 11.466], [6.768, 6.92, 7.22], [9.789, 1.638, 8.526], [0.836, 6.633, 6.479], [1.934, 2.194, 12.586], [7.237, 9.408, 6.974], [3.477, 6.26, 14.665], [10.249, 1.607, 10.098], [1.755, 3.441, 11.6], [3.229, 7.18, 5.406], [1.272, 0.677, 5.145], [5.388, 2.642, 11.753], [4.667, 5.153, 12.496], [6.085, 8.633, 9.206], [1.206, -0.372, 17.921], [9.143, 4.769, 20.094], [9.157, 1.384, 20.035], [10.268, 4.801, 23.672], [2.211, 4.807, 23.711], [7.779, 3.059, 21.903], [2.546, 1.237, 18.264], [1.063, -0.449, 23.292], [8.728, 2.306, 12.052], [10.305, 3.05, 21.715], [2.212, 8.3, 23.711], [6.054, 7.579, 15.252], [5.013, 4.813, 23.653], [10.474, -0.369, 19.627], [3.643, 8.306, 22.177], [10.505, 3.066, 19.592], [2.205, 4.485, 17.542], [2.435, 8.609, 15.941], [5.014, 1.312, 23.655], [1.097, 8.313, 19.726], [10.305, 6.553, 21.715], [5.054, 6.558, 21.694], [1.25, 1.313, 19.872], [5.989, 7.98, 19.002], [8.896, 4.808, 22.199], [9.098, 8.449, 20.036], [8.896, 1.309, 22.199], [1.063, 6.553, 23.294], [7.781, 6.56, 21.904], [6.304, -0.439, 23.287], [5.013, 8.31, 23.651], [2.313, 8.34, 18.028], [1.065, 3.052, 23.294], [2.525, -0.447, 21.893], [5.053, 3.056, 21.698], [7.76, 4.661, 16.423], [8.668, 6.544, 18.316], [0.689, 7.231, 17.475], [6.306, 3.06, 23.286], [1.06, 4.948, 19.216], [5.796, 5.165, 18.34], [7.453, 4.81, 23.716], [4.128, 1.248, 19.957], [2.528, 3.056, 21.896], [10.268, 8.309, 23.671], [5.084, 8.396, 10.875], [9.131, 3.182, 18.061], [2.215, 1.302, 23.711], [3.127, 1.24, 12.123], [6.306, 6.56, 23.283], [6.311, 1.938, 17.002], [3.338, 6.403, 17.903], [4.678, 6.52, 19.453], [7.789, 4.732, 18.419], [3.547, 3.027, 18.234], [3.644, 1.305, 22.179], [7.456, 1.312, 23.721], [7.777, -0.438, 21.905], [4.993, 3.122, 19.58], [7.453, 8.312, 23.717], [3.644, 4.808, 22.179], [5.043, 9.826, 19.543], [2.525, 6.556, 21.892], [8.895, 8.311, 22.198], [9.216, -0.174, 18.003], [1.079, 2.778, 17.822], [3.787, -0.508, 18.009], [5.052, -0.441, 21.698], [10.273, 1.302, 23.668], [10.304, -0.451, 21.712], [10.364, 6.664, 19.433], [7.87, 1.473, 18.121], [4.234, 9.276, 14.633], [8.401, 8.719, 16.112], [7.881, 8.557, 18.234], [10.387, -0.175, 15.964], [2.36, 1.272, 16.187], [8.216, 6.474, 10.943], [0.914, 4.85, 16.08], [3.681, 8.251, 20.0], [8.818, 1.552, 15.875], [6.774, -0.048, 18.905], [9.619, 3.62, 15.937], [4.451, 1.326, 14.705], [5.498, 5.267, 15.811], [3.942, 4.762, 20.149], [1.165, 6.913, 15.082], [3.921, 7.838, 12.734], [8.046, 8.442, 13.54], [6.113, 3.673, 14.118], [9.266, 10.2, 11.969], [6.6, 1.678, 15.027]]}, "notes_on_the_results": {"known_limit": "Where our DFT code holds a lanthanide's 4f shell in the core, it uses pslibrary's PAW files with an added f projector. That projector was set by agreement with VASP, so a repeat in VASP isn't wholly independent. "}, "run_times": ["melt and quench of 2 cells with the learned potential PET-MAD, 64 runs (164 atoms): 2,451 to 6,297 s each on 4 vCPUs (AMD EPYC, Intel Xeon).", "r²SCAN relaxation in our DFT code, 128 runs (164 atoms): 128 to 1,250 s each on 16 vCPUs (AMD EPYC, Intel Xeon).", "HSE06 single point in our DFT code, 4 runs (164 atoms): 422 to 1,020 s each on 16 vCPUs (AMD EPYC, Intel Xeon)."]}